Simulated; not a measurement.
{"formula": "WTe2", "space_group": "Pmn2_1", "property": "the optical frequencies, with the atoms that move in each", "method": {"name": "lattice dynamics at Γ, starting from the crystal as relaxed in PBEsol", "program": "our DFT code", "run_in": "PBEsol", "as_run": ["Our DFT code calculated the vibrations at Γ by perturbation theory in PBEsol, for the relaxed crystal."], "in_general": "The harmonic frequencies at the zone centre of the primitive cell are calculated in the ground state's own method and magnetic order, for a metal or an insulator. They leave out the longitudinal shift, anharmonicity and the rest of the zone, so they can't show that a crystal is stable. Against 15 or more crystals' measurements, r²SCAN's and HSE06's highest frequency was typically 2 or 3% off, more if soft. Our DFT code gives the force constants, or VASP the forces on displaced atoms, from which our own scripts take them. The scripts impose the crystal's symmetry and the acoustic sum rule, and find the modes."}, "notes": ["Our DFT code calculated the vibrations at Γ by perturbation theory in PBEsol, for the relaxed crystal."], "caution": "Some of these results are doubtful; see the notes after them.", "structure": {"cell": {"a": 3.452, "b": 6.25, "c": 14.28}, "sites": [["W", "2a", 0, 0.0488, 0], ["W", "2a", 0, 0.5953, 0.4853], ["Te", "2a", 0, 0.2014, 0.3907], ["Te", "2a", 0, 0.3057, 0.8466], ["Te", "2a", 0, 0.6549, 0.0944], ["Te", "2a", 0, 0.8513, 0.6387]], "relaxed_in": "PBEsol", "starting_structure": "a calculated one from the Materials Project"}, "values": {"lowest_optical_vibration_at_Γ_in_cm⁻¹": 6, "highest_vibration_at_Γ_without_the_longitudinal_shift_in_cm⁻¹": 237}, "notes_on_the_results": {"notes": ["Optical vibrations at Γ in cm⁻¹, each with the element that has the largest share of its kinetic energy: 6 (58% Te), 21 (56% Te), 21 (58% Te), 75 (83% Te), 83 (84% Te), 88 (64% Te), 89 (64% Te), 110 (99% Te), 110 (100% Te), 114 (93% Te), 115 (93% Te), 116 (83% Te), 119 (82% Te), 127 (93% Te), 128 (85% Te), 130 (92% Te), 131 (89% Te), 132 (90% Te), 133 (86% Te), 156 (51% W), 156 (51% W), 158 (88% Te), 161 (87% Te), 164 (64% W), 164 (64% W), 175 (58% Te), 176 (60% Te), 212 (83% W), 213 (82% W), 214 (63% W), 215 (62% W), 237 (50% W), 237 (51% W).", "The lowest frequency is too near zero to tell whether the crystal would distort, since for such a vibration a real one under 20 cm⁻¹ can't be told from an imaginary one.", "Each element's frequency in cm⁻¹, if one of its atoms moved in every primitive cell, all in step, with the other atoms held, as a root mean square over sites and directions: W 159 and Te 131. That leaves out the forces between an atom and its own copies, the nearest 3.5 Å away, so an atom that moved alone could be far faster. The root mean square of all the frequencies at Γ, with the three acoustic ones as zero, is 141 cm⁻¹."], "on_the_method": {"caveats": ["The lowest frequency is too near zero to tell whether the crystal would distort, since for such a vibration a real one under 20 cm⁻¹ can't be told from an imaginary one."]}}, "run_times": {"this_calculation": ["Our DFT code, PBEsol DFPT Γ-point phonons with their ground state (12 atoms, 294 k-points): 8.6 min on 16 vCPUs (AMD EPYC)."]}}